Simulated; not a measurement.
{"formula": "La2Zn2O5", "space_group": "Pnma", "property": "point defect", "of": {"defect": "Cl on O's site", "site": ["O", "8d", 0.0353, 0.6415, 0.9189]}, "method": {"name": "HSE06 supercell at one k-point, with the atoms held where r²SCAN left them after a search in PBEsol, and corrected for its size", "program": "VASP 6.6.1, with our DFT code for the band gap and the permittivities, and pydefect 0.10.1 for the correction"}, "notes": ["Only the nearest neighbours are listed, so longer bonds may be left out.", "The remaining notes are on the crystal's structure and ground state.", "The gap of an oxide of Zn, Cd, In or tetravalent Sn in r²SCAN is often half the real one."], "caution": "Some of these results are doubtful; see the notes after them.", "structure": {"cell": {"a": 5.545, "b": 15.868, "c": 5.682}, "sites": [["La", "8d", 0.0288, 0.1133, 0.4882], ["Zn", "4a", 0, 0, 0], ["Zn", "4c", 0.0439, 0.25, 0.9487], ["O", "4c", 0.399, 0.25, 0.8775], ["O", "8d", 0.0353, 0.6415, 0.9189], ["O", "8d", 0.2143, 0.5174, 0.2878]], "relaxed_in": "r²SCAN", "starting_structure": "a calculated one from the Alexandria database"}, "values": {"host_band_gap_eV": 3.4, "stable_charges": [1, -1], "transition_levels": [{"charges": "+1/-1", "above_valence_band_eV": 2.66, "below_conduction_band_eV": 0.74}]}, "ground_state": {"method": "r²SCAN", "program": "our DFT code", "energy_above_hull_meV_per_atom": 52, "magnetic_order": "none"}, "notes_on_the_results": {"notes": ["Charges from +1 to −1 were calculated, in a supercell of 144 atoms whose images lie 11.4 Å apart. There, at one mean-value k-point, away from Γ, VASP relaxed 13 defect structures with PBEsol, and then, with r²SCAN, the best at each charge that the defect held. A relaxation stops, often at its first step in the second functional, once it is predicted to gain under 4 meV more in the first or 8 meV in the second, and that gain is counted. One that runs out of steps may have up to 50 meV left. The size correction (after Kumagai and Oba) uses a static permittivity of 23 to 27 by axis. Of three sites it is on the one that is lowest at a charge of +1, by 0.51 and 0.79 eV in PBEsol. Its other charges were started only there, and on another site its levels may differ.", "VASP then ran HSE06 on four of the defect's structures and on the perfect cell, with the atoms held. Those are the states that were stable in r²SCAN or might become so, and the hybrid hasn't tested any other charge. The valence-band top is the perfect cell's highest level, moved by r²SCAN's step from its k-point to the true top, and the gap of 3.4 eV is HSE06's by our DFT code.", "As the Fermi level rises through the gap, the defect's charge goes from +1 to −1. (+1/−1) lies 2.66 eV above the valence-band top and 0.74 eV below the conduction-band bottom. It takes more than one electron at once (negative U), and there the charge 0 lies 0.72 eV higher by a hydrogen-like estimate.", "Counting from the valence-band top, the study from r²SCAN's energies, in the same gap, has (+1/−1) at 2.54 eV.", "At a charge of +1, it has 2 Zn at 2.28 to 2.70 Å and 3 La at 2.86 to 3.27 Å, where O had 2 Zn at 1.93 to 2.30 Å and 3 La at 2.38 to 3.18 Å. At a charge of −1, it has 2 Zn at 2.36 to 2.77 Å and 3 La at 2.86 to 3.24 Å, where O had 2 Zn at 1.93 to 2.30 Å and 3 La at 2.38 to 3.18 Å, and lies 0.3 Å off the site, and one O atom has moved 2.0 Å off its site.", "At a charge of −1 the extra electrons spread widely from each of the search's usual starting structures that settled in PBEsol, whose conduction band lies too low. So four distorted starting structures were relaxed again at a k-point where that band lies 0.60 eV higher. The lowest structure that kept those electrons localised was relaxed in r²SCAN at the usual k-point, and kept them there too.", "HSE06 often makes so wide a gap too narrow, by a few tenths of an eV or, in the widest, by over 2 eV, so levels may lie further from one edge or both than is given, and one just inside the true gap may be missed."], "on_the_method": {"known_error": "Twenty donors' levels were 0.13 eV from measured ones on average, but the eight deeper than 0.1 eV were 0.3 off and the worst 1.2."}}, "run_times": {"this_property": ["Our DFT code, r²SCAN single point (36 atoms, 18 k-points): 64 s on 4 vCPUs (AMD EPYC 7R43).", "Our DFT code, HSE06 single point (36 atoms, 18 k-points): 6.5 min on 16 vCPUs (AMD EPYC).", "Our DFT code, r²SCAN single point with band energies (36 atoms, 36 k-points, bands at 4 k-points): 33 s on 4 vCPUs (Intel Xeon 6975P-C).", "Our DFT code, r²SCAN DFPT Γ-point phonons, permittivity and Born charges with their ground state (36 atoms, 32 k-points, further k-points of its own for the field's response): 10 s on one H100 GPU.", "pydefect, finite-size charge corrections, 19 runs: 2 to 4 s each on 4 vCPUs, summing to 62 s.", "Its runs, timed or not, include those on the perfect crystal, and the semilocal search for the defect's structures."]}}